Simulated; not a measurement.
{"formula": "C12H30N4O4", "space_group": "P-1", "property": "band gap under pressure", "method": {"name": "r²SCAN+rVV10, from cells of slightly less and more volume with the shape and atoms relaxed, at 0 K", "program": "dft", "known_error": "In our tests of r²SCAN on nine mostly stiff crystals without moments, the gap's dE/d ln V was on average 1.0 eV from the measured one and its dE/dP 7 meV per GPa, though a soft crystal's error per GPa can be many times that."}, "notes": ["Its molecules, chains or layers are only weakly bound to one another, so the modulus, and any slope per GPa, is rough.", "The remaining notes are on the crystal's structure and ground state.", "In a crystal of molecules, the gap in r²SCAN+rVV10 was typically 35 to 45% narrower than by G₀W₀ in our tests."], "caution": "Some of these results are doubtful; see the notes after them.", "values": {"gap_slope_with_pressure_meV_per_GPa": 7.4, "gap_slope_with_log_volume_eV": -0.11, "least_direct_gap_slope_with_log_volume_eV": -0.31, "hydrostatic_bulk_modulus_GPa": 14.1}, "structure": {"cell": {"a": 5.107, "b": 7.256, "c": 10.709, "alpha": 97.44, "beta": 95.41, "gamma": 103.64}, "sites": [["C", "2i", 0.0092, 0.2496, 0.0959], ["C", "2i", 0.0885, 0.4487, 0.7919], ["C", "2i", 0.1077, 0.9467, 0.9848], ["C", "2i", 0.2058, 0.6425, 0.8758], ["C", "2i", 0.3057, 0.3455, 0.7613], ["C", "2i", 0.4258, 0.212, 0.4129], ["H", "2i", 0.0173, 0.5305, 0.2971], ["H", "2i", 0.0633, 0.6426, 0.1617], ["H", "2i", 0.1156, 0.2323, 0.1857], ["H", "2i", 0.1633, 0.3363, 0.0479], ["H", "2i", 0.184, 0.2046, 0.5895], ["H", "2i", 0.2207, 0.9319, 0.0738], ["H", "2i", 0.1553, 0.7363, 0.5772], ["H", "2i", 0.1807, 0.9572, 0.3289], ["H", "2i", 0.2575, 0.0335, 0.9348], ["H", "2i", 0.3109, 0.6222, 0.9653], ["H", "2i", 0.2843, 0.5484, 0.509], ["H", "2i", 0.3615, 0.7309, 0.8297], ["H", "2i", 0.3989, 0.3079, 0.8476], ["H", "2i", 0.4672, 0.4385, 0.7209], ["H", "2i", 0.4698, 0.0296, 0.6675], ["O", "2i", 0.1968, 0.1692, 0.6751], ["O", "2i", 0.2317, 0.2819, 0.4446], ["N", "2i", 0.3159, 0.687, 0.5519], ["N", "2i", 0.3769, 0.0364, 0.3444]], "relaxed_in": "r²SCAN+rVV10", "starting_structure": "a measured one from the Crystallography Open Database"}, "ground_state": {"method": "r²SCAN+rVV10", "program": "dft", "energy_above_hull_meV_per_atom": 61, "band_gap_eV": 5.97, "magnetic_order": "none"}, "notes_on_the_results": {"notes": ["With 2% less and more volume (steps of 0.02 in ln V), and the shape and atoms relaxed, the pressure changes by +0.31 and −0.26 GPa, which is a bulk modulus of 14.1 GPa. Each 1% of volume changes a by 0.19%, b by 0.23% and c by 0.52%, and the angles too.", "The r²SCAN+rVV10 gap changes by +1 meV when squeezed and by −4 meV when stretched, so dE/d ln V is −0.11 eV and dE/dP is 7.4 meV per GPa. The two sides differ, so that slope is rough.", "The least direct gap changes by +5 meV when squeezed and by −7 meV when stretched, so its dE/d ln V is −0.31 eV and its dE/dP is 21.7 meV per GPa.", "A slope of under 1 eV in the volume is within the method's error, so even its sign is unsure.", "The remaining notes are on the crystal's structure and ground state.", "Its volume ends 8% smaller than in the measured structure from which it began. The calculation leaves out thermal and zero-point expansion."]}, "run_times": {"this_property": ["r²SCAN+rVV10 relaxation in a fixed cell, 11 runs (50 atoms, 120 k-points): from 11 s (1 step) to 40 s (7 steps) on 16 vCPUs (AMD EPYC), summing to 5.4 min.", "r²SCAN+rVV10 single point with band energies, 3 runs (50 atoms, 30 k-points): from 8 s to 15 s (both of those: bands at 48 k-points) on 16 vCPUs, summing to 36 s.", "Together these used 95 vCPU-minutes."]}}